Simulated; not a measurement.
{"formula": "Nb3Te2Se4", "space_group": "P3m1", "property": "plasma frequency and Fermi velocity", "method": {"name": "r²SCAN+rVV10", "program": "The DFT code and BoltzTraP2 26.3.1", "known_error": "In our tests on 28 metals, its plasma frequencies missed the measured ones by 13% in the median and were mostly too high, most of all in the magnets Fe and FeSn, at 1.7 and 2.6 times the measured."}, "notes": ["BoltzTraP2 interpolated the bands from 2459 irreducible k-points. The sums over the Fermi surface are at 300 K, without spin–orbit coupling. The plasma frequency is Drude's, unscreened. All electrons are taken to have one mean free path λ, which isn't calculated. Correlations that make electrons heavier are left out.", "These are the figures of the magnetic order that is given, and can change much with that order.", "The remaining notes are on the crystal's structure and ground state.", "r²SCAN+rVV10 can give a metal moments that are too large, or that the real one lacks, and can choose the wrong order."], "caution": "Some of these results are doubtful; see the notes after them.", "structure": {"cell": {"a": 3.537, "c": 20.664}, "sites": [["Nb", "1a", 0, 0, 0], ["Nb", "1a", 0, 0, 0.3591], ["Nb", "1b", "1/3", "2/3", 0.6706], ["Te", "1b", "1/3", "2/3", 0.0915], ["Te", "1b", "1/3", "2/3", 0.9087], ["Se", "1a", 0, 0, 0.591], ["Se", "1a", 0, 0, 0.7504], ["Se", "1b", "1/3", "2/3", 0.2792], ["Se", "1b", "1/3", "2/3", 0.4388]], "relaxed_in": "r²SCAN+rVV10", "starting_structure": "a calculated one from the Alexandria database"}, "values": {"plasma_frequency_eV": 1.36, "rms_fermi_velocity_1e5_m_per_s": 2.06, "resistivity_times_mean_free_path_1e-16_ohm_m2": 62.6, "lowest_plasma_frequency_eV": 0.06, "highest_plasma_frequency_eV": 1.66, "resistivity_times_mean_free_path_along_best_axis_1e-16_ohm_m2": 41.8, "resistivity_times_mean_free_path_along_worst_axis_1e-16_ohm_m2": null}, "ground_state": {"method": "r²SCAN+rVV10", "program": "dft", "energy_above_hull_meV_per_atom": 47, "magnetic_order": "antiferromagnetic", "kind_of_order_is_decided_in_this_method": false}, "notes_on_the_results": {"notes": ["The plasma frequency is 1.66 eV in the ab plane and 0.06 along c, with a root mean square of 1.36. On their own k-mesh, these sums have 0.41 states per eV and atom at the Fermi level.", "The resistivity times λ is 41.8 × 10⁻¹⁶ Ω m² in the ab plane and 15000 along c, with a harmonic mean of 62.6. A product of over 999 isn't given as a value, since it is only rough, and the k-mesh's noise can make it far too low.", "A plasma frequency under 0.2 eV may be mostly the k-mesh's noise.", "The remaining notes are on the crystal's structure and ground state.", "The magnetic order is undecided, since the lowest states are too close to rank with confidence."]}, "run_times": {"this_property": ["r²SCAN+rVV10 single point with band energies, 17 runs (18 atoms, 225 k-points, spin-polarised): from 44 s (bands at 27 k-points) to 5.3 min (bands at 410 k-points) on 16 vCPUs (AMD EPYC), summing to 61 min.", "BoltzTraP2, band interpolation and Boltzmann transport, 6 runs (18 atoms, 22 bands): from 5 s (27 irreducible k-points) to 77 s (2,459 irreducible k-points) on 4 vCPUs (AMD EPYC), summing to 1.9 min.", "Together these used 16 vCPU-hours."]}}